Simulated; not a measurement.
{"formula": "MgIr2O6", "space_group": "P4_2/mnm", "property": "orbital make-up of the electronic states", "method": {"name": "r²SCAN, with Löwdin's projections of the states", "program": "Our DFT code (and our DFT code for the ground state's spin–orbit coupling)", "known_error": "In our tests on 61 crystals, our DFT code and VASP agreed within 0.05 eV on a centre and 1 point on a share nine times in ten, but another choice of orbitals often changes a share by 10 to 60% of itself, and typically moves a centre by 0.1 eV, or by 0.3 for an early metal's d and 0.7 for a metal's p."}, "notes": ["Our DFT code projects the states on free atoms' orbitals, made orthogonal by Löwdin's method, and our own script averages over energy, so counts and shares are approximate.", "A shell's centre is the mean energy of the middle 80% of its filled states, over all its element's atoms, and its marks are the means around their 10% and 90% points. Its count includes its share of the bonds, so a formally empty shell has one too.", "What a shell has below the lowest energy that is counted, as in the 2s bands of N, O and F, is left out, so its count can be short.", "Energies are from the Fermi level, and states are counted down to −12 eV. A shell may have gaps between its marks, so its centre is a mean and needn't be a level. Weight in a distant band can pull a mark far out, and the centre too.", "Densities of states are of both spins, and are converged to about 5%, except beside narrow peaks and in dips. Those at the Fermi level are averaged over about 0.1 eV, so beside a steep edge they take in its tail.", "The rest of the states lies in shells that aren't named, such as most elements' outer s, or in no orbital, as between the atoms. Most metals' empty p shells aren't projected on, so their neighbours' counts and shares take in part of that weight.", "These states are calculated without spin–orbit coupling, which would split Ir 5d.", "The remaining notes are on the crystal's structure and ground state.", "Without a U, r²SCAN can turn an insulating oxide or halide with moments into a metal.", "The magnetic orders were compared without spin–orbit coupling, which is strong on Ir, and can change which is lowest.", "r²SCAN can give a metal moments that are too large, or that the real one lacks, and can choose the wrong order."], "caution": "The crystal's structure or ground state is in some doubt; see the notes after the results.", "values": {"filled_shells": {"Ir 5d": {"electrons_per_atom": 6.4, "centre_eV": -4.15, "lower_mark_eV": -7.7, "upper_mark_eV": -0.5}, "O 2p": {"electrons_per_atom": 4.9, "centre_eV": -4.2, "lower_mark_eV": -7.4, "upper_mark_eV": -1.3}}, "states_at_the_fermi_level_per_eV_per_atom": null, "mean_states_per_eV_per_atom_in_ranges_from_the_fermi_level": {"−1.5 to 0 eV": 0.54, "−0.3 to 0 eV": 0.55, "0 to 0.3 eV": 0.23, "0 to 1.5 eV": 0.3}, "shares_at_the_fermi_level_percent": {"O 2p": 49, "Ir 5d": 49, "the rest": 2}, "states_at_the_fermi_level_per_eV_per_atom_of_its_element": null}, "structure": {"cell": {"a": 4.519, "c": 9.289}, "sites": [["Mg", "2a", 0, 0, 0], ["Ir", "4e", 0, 0, 0.3318], ["O", "4f", 0.3137, 0.3137, 0], ["O", "8j", 0.3008, 0.3008, 0.3306]], "relaxed_in": "r²SCAN", "starting_structure": "a guess, made by putting other elements into another crystal's structure, and relaxing or resizing it with learned potentials"}, "ground_state": {"method": "r²SCAN", "program": "Our DFT code, and our DFT code for spin–orbit coupling, in r²SCAN's locally collinear form", "energy_above_hull_meV_per_atom": 0, "magnetic_order": "antiferromagnetic"}, "notes_on_the_results": {"notes": ["No value is given for the states at the Fermi level, since the states vary too steeply with energy there for an average to describe them.", "Within 1.5 eV of the Fermi level the density of states, per eV and atom and averaged over about 0.1 eV, is highest (0.64) at −0.70 eV. It stays above half of that from −1.73 to −0.03 eV, which reaches beyond those 1.5 eV. Within 1.5 eV of the Fermi level it is lowest (0.000) at the upper end of that range.", "The remaining notes are on the crystal's structure and ground state.", "By the formula's charges, its Ir has four 5d electrons, and in an octahedron spin–orbit coupling usually leaves such an ion with no moment (J = 0). So the real crystal may well have no moments on Ir, and no order of them. In our tests K₂OsBr₆ and Ba₂YIrO₆ kept their moments even with the coupling, though both are really non-magnetic (Warzanowski et al., doi:10.1103/PhysRevB.108.125120, 2023; and Hammerath et al., arXiv:1707.06027, 2017).", "Spin–orbit coupling takes the ground state's largest spin moment from 0.40 to 0.20 μB.", "The run with the coupling was started afresh, and also from larger moments. The starts ended within 0.1 meV per atom of each other, and the first is given.", "With spin–orbit coupling, Ir's spin density can point many ways within each atom, and r²SCAN has no unique form for that. The run with it takes the locally collinear form, which follows the spin's direction at each point. The gap and Ir's spin can depend strongly on that choice, and on the code. The projected form, which is our DFT code's default and takes only the spin along one axis, tends to give narrower gaps, and the multicollinear form wider ones. None is known to be the most accurate."]}, "run_times": {"this_property": ["Our DFT code, r²SCAN single point with density of states (18 atoms, 256 k-points, 1,575-point k-mesh for the density of states, spin-polarised): 89 s on 16 vCPUs (AMD EPYC)."]}}